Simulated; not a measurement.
{"formula": "ZrTa5", "space_group": "Cmmm", "property": "relaxed structure and formation energy", "method": {"name": "r²SCAN", "program": "dft", "known_error": "On alloys and other crystals with few anions or none in our tests, it missed measured formation enthalpies by 0.05 eV per atom and volumes by 1.5% on average. Its competing phases and elements may have used any of our builds. Put on one zero, their energies agreed within 0.13 meV per atom in nine of ten, but about one magnetic run in fifty ended in another state."}, "notes": ["A learned potential took the relaxation's first steps, and DFT finished it. No distortion of lower symmetry was looked for, except any that an order of spins or orbitals brings, so the crystal may be unstable against one.", "The values with spin–orbit coupling rest on a further run, with no atom moved. All the others leave it out.", "The hull is built from a list of measured and predicted phases of these elements, in the same method. Most of those were relaxed by a learned potential and then loosely by DFT, which in a few left the potential's cell as it was.", "In our tests the cohesive energies of 22 transition metals missed by 0.4 eV per atom on average, and a compound carries its elements' errors in proportion.", "The states at the Fermi level are averaged over about 0.1 eV.", "A label such as Ta1 counts that element's sites, in the structure's order.", "The formation energy is relative to ω-Zr (lower in r²SCAN than its usual form) and bcc Ta.", "Our list of phases has no other structure of this formula, so none was compared."], "structure": {"cell": {"a": 3.333, "b": 14.181, "c": 4.759}, "sites": [["Zr", "2a", 0, 0, 0], ["Ta", "2c", 0.5, 0, 0.5], ["Ta", "4i", 0, 0.3276, 0], ["Ta", "4j", 0, 0.168, 0.5]], "relaxed_in": "r²SCAN", "before_relaxation": {"source": "a calculated one from the Alexandria database", "space_group": "Cmmm", "cell": {"a": 3.34, "b": 14.233, "c": 4.787}, "sites": [["Zr", "2a", 0, 0, 0], ["Ta", "2c", 0.5, 0, 0.5], ["Ta", "4i", 0, 0.3271, 0], ["Ta", "4j", 0, 0.1683, 0.5]]}}, "values": {"formation_energy_eV_per_atom": 0.099, "energy_above_hull_meV_per_atom": 107, "cohesive_energy_eV_per_atom": 7.48, "band_gap_eV": 0.0, "states_at_fermi_level_per_eV_per_atom": 1.46, "unenhanced_sommerfeld_coefficient_mJ_per_K2_per_mol_of_atoms": 3.45, "density_g_per_cm3": 14.71, "volume_Å3_per_atom": 18.74, "magnetic_order": "none", "formation_energy_with_spin_orbit_eV_per_atom": 0.096, "band_gap_with_spin_orbit_eV": 0.0, "states_at_fermi_level_with_spin_orbit_per_eV_per_atom": 1.47, "dimensions_of_bonding": 3, "is_polar": false, "nearest_neighbours_Å": {"Ta–Ta": 2.76, "Zr–Ta": 2.9}, "neighbours": {"Zr": "12 Ta (4 at 2.90, 4 at 2.96 and 4 at 3.37 Å) and 2 Zr at 3.33 Å", "Ta1": "4 Zr at 2.90 Å and 10 Ta (4 at 2.91, 2 at 3.33 and 4 at 3.41 Å)", "Ta2": "12 Ta (6 at 2.76 to 2.91 and 6 at 3.28 to 3.41 Å) and 2 Zr at 2.96 Å", "Ta3": "12 Ta (8 at 2.86 to 2.91 and 4 at 3.28 to 3.33 Å) and 2 Zr at 3.37 Å"}, "lowest_mixture_of_other_formulas": [{"formula": "Ta", "space_group": "P-42_1m", "share_of_atoms": 0.833, "formation_energy_eV_per_atom": -0.01, "lies_below_the_elements_reference": true, "structure_is_from": "the Materials Project"}, {"formula": "Zr", "share_of_atoms": 0.167}], "energy_above_that_mixture_meV_per_atom": 107}, "notes_on_the_results": {"notes": ["No lower state came from starting with parallel or opposed spins."]}, "run_times": {"relaxation_and_ground_state": ["The learned potential PET-MAD, first guess at the structure, which DFT may not use (6 atoms): 13 s on 4 vCPUs (AMD EPYC).", "r²SCAN single point, 17 runs: from 11 s (6 atoms, 288 k-points, light settings) to 38 s (12 atoms, 144 k-points, spin-polarised, light settings) on 4 vCPUs (Intel Xeon), summing to 6.6 min.", "r²SCAN single point, 2 runs (12 atoms, 144 k-points, spin-polarised, light settings): 11 to 24 s each on 16 vCPUs (Intel Xeon).", "r²SCAN relaxation (6 atoms, 360 k-points, 5 steps): 28 s on 4 vCPUs (Intel Xeon).", "r²SCAN relaxation (6 atoms, 864 k-points, 4 steps): 14 s on 16 vCPUs (Intel Xeon).", "r²SCAN single point with band energies (6 atoms, 384 k-points, bands at 334 k-points): 9 s on 16 vCPUs (Intel Xeon).", "r²SCAN single point with density of states (6 atoms, 162 k-points, 1,296-point k-mesh for the density of states): 13 s on 4 vCPUs (Intel Xeon).", "r²SCAN+SOC single point with density of states (6 atoms, 162 k-points, 1,296-point k-mesh for the density of states): 18 s on 16 vCPUs (Intel Xeon).", "Together these used 50 vCPU-minutes."]}}